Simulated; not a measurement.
{"formula": "Rb2ZrCl6", "space_group": "Fm-3m", "property": "refractive index and optical absorption", "method": {"name": "r²SCAN+rVV10 by independent particles, moved to HSE06's gap, without excitons, local fields, phonons or spin–orbit coupling", "program": "dft", "known_error": "In our tests on 54 crystals with direct gaps over 1.2 eV, it missed the refractive index measured below the gap by 3% on average, while Abbe numbers were about a quarter too high, and absorption near the edge was often only half the measured."}, "notes": ["The onsets rest on HSE06's gap, which is too narrow in such halides, and leave out excitons, which lower a real edge and so take back part of that error. In our tests on five, that gap lay from 1.5 eV under the measured edge of absorption to 0.3 above it.", "The remaining notes are on the crystal's structure and ground state.", "The gap of a halide in r²SCAN+rVV10 is typically 25 to 35% too narrow, by our tests."], "values": {"refractive_index_at_long_wavelengths": 1.78, "electronic_permittivity": 3.17, "refractive_index_at_589_nm": 1.82, "abbe_number": 28, "onset_of_direct_absorption_at_1_per_μm_eV": 4.98, "onset_above_band_gap_eV": 0.14, "onset_of_direct_absorption_at_10_per_μm_eV": 5.14, "direct_absorption_at_589_nm_per_μm": 0, "efficiency_of_an_ideal_solar_cell_0.5_μm_thick_by_direct_absorption_percent": 0.0}, "structure": {"cell": {"a": 10.053}, "sites": [["Rb", "8c", 0.25, 0.25, 0.25], ["Zr", "4a", 0, 0, 0], ["Cl", "24e", 0.2454, 0, 0]], "relaxed_in": "r²SCAN+rVV10", "starting_structure": "a measured one from the Crystallography Open Database"}, "ground_state": {"method": "r²SCAN+rVV10", "program": "dft", "energy_above_hull_meV_per_atom": 0, "magnetic_order": "none"}, "notes_on_the_results": {"notes": ["Every transition is moved up by 0.90 eV, which makes the least direct gap 4.84 eV, as in HSE06. That is also its band gap.", "The transition across r²SCAN+rVV10's least direct gap, at Γ, is forbidden or nearly so: its Kane energy 2|p|²/m is under 0.01 eV. The first transition at that point whose mean Kane energy is 1 eV or more lies 0.24 eV higher.", "Up to 12 eV, the mean ε₂, smoothed, has peaks of 4.6 at 5.4 eV, 3.8 at 8.3 eV, 3.8 at 9.9 eV and 3.4 at 11.4 eV."]}, "run_times": {"this_property": ["HSE06 single point with band energies (9 atoms, 3×3×3 k-mesh, bands at 3 k-points): 13 s on 16 vCPUs (AMD EPYC).", "r²SCAN+rVV10 single point with independent-particle optics, 2 runs (9 atoms, 4×4×4 k-mesh): 11 s (1 k-point for the optics, 28 empty bands) and 47 s (51 empty bands) on 4 vCPUs (AMD EPYC).", "Together these used 7.3 vCPU-minutes."]}}